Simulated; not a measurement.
{"property": "migration barrier, by several methods", "host": "InGaZnO4", "host_structure": "ordered crystalline", "defect": "interstitial K", "charge": 1, "unpaired_electrons": 0, "definition": "The highest point of the lowest path that was found on which the guest can travel without end in at least one direction, counted from the defect's lowest form (a form is a relaxed local minimum), at a fixed charge and spin. As for diffusion in equilibrium, the path needn't pass through that form, though a guest that starts there has to get out of it first. The guest may take a host atom's site while that atom stays beside it (within 3.3 Å for the lowest form, unless the path has a lower one, and about 4.6 Å on the way, or 0.3 Å more in the larger cell). It leaves out the energy to form the defect, and any trapping at others. That path is r²SCAN's, for travel along [0 1 0]. Only this charge was tried. It needn't be the stable one at a given Fermi level.", "in_every_method": "The structures are r²SCAN's, in fixed supercells on the host's r²SCAN lattice, and the other methods' values are at those. A method shares the doubts of those that it builds on. There is no zero-point, thermal or spin–orbit term, and the two functionals have no added dispersion term. The values are for supercells with no spin polarisation, and a state with opposite moments on two parts of the defect can be lower. A charged cell has a uniform background, and no correction, which would nearly cancel in a barrier.", "check_against_measurements": "The only measured barriers of interstitials in oxides were of H, Li and He in TiO₂, SnO₂ and In₂O₃. The methods agreed far better with each other than with those. The search can miss a lower form or path, which no later method would mend, and a measured barrier can include trapping or be along a harder direction.", "methods": [{"method": "r²SCAN", "program": "dft", "how": "Plane-wave PAW DFT, on the host's r²SCAN lattice, with the supercell fixed and all atoms free. Forms were relaxed from many starts and joined by climbing-image elastic bands, in r²SCAN at 420 eV, in 84 sites with one mean-value k-point. The search then went on from its low forms and hops in 252 sites with one mean-value k-point. In all it took 166 relaxations and 142 bands in r²SCAN. r²SCAN's barrier is from single points on the deciding structures, at 520 eV with 2×2×2 k-points. Those runs were made earlier, and aren't among the times below.", "known_error": "It missed 5 measured barriers in oxides by 0.42 eV on average (at worst 1.16 too low).", "doubts": ["Some of these results are doubtful; see the notes after them."], "barrier_eV": 1.03, "notes_on_the_results": {"doubts": ["r²SCAN's barrier changed by -0.36 eV from the smaller supercell to the larger, so it may not be converged in the cell's size.", "In r²SCAN a form with the displaced host atom further from the guest, or the host further rearranged, lies up to 0.2 eV below the lowest compact form. It isn't the zero here, so the barrier may be too low by that much, or the defect may break up before it travels."]}}, {"method": "HSE06", "program": "dft", "how": "r²SCAN's value, plus the change from r²SCAN to HSE06 in self-consistent single points, in 84 sites at 520 eV with one mean-value k-point.", "known_error": "It missed 5 measured barriers in oxides by 0.44 eV on average (at worst 1.17 too low).", "doubts": ["Some of these results are doubtful; see the notes after them."], "barrier_eV": 0.99, "notes_on_the_results": {"doubts": ["r²SCAN's value in the smaller cell, where this and the later corrections are taken, differs from the larger cell's by 0.36 eV."]}}, {"method": "RPA+ on r²SCAN's orbitals", "program": "dft", "how": "r²SCAN's value, plus the change from r²SCAN to exact exchange with random-phase correlation and a local short-range correction, evaluated once on r²SCAN's orbitals. That is for the whole cell of 84 sites at 500 eV, without the cores' correlation, at the one k-point (½, ½, 0).", "known_error": "It missed 5 measured barriers in oxides by 0.47 eV on average (at worst 1.16 too low). Another k-point moved its change by up to 0.24 eV in a test with a small gap, and by 0.03 or less in four others.", "barrier_eV": 0.98, "each_run_with_its_scf": ["20.2 minutes on 32 vCPUs, with 21 GiB", "20.0 minutes on 32 vCPUs, with 21 GiB"]}, {"method": "RPA+ on HSE06's orbitals", "program": "dft", "how": "HSE06's value, plus the change from HSE06 to exact exchange with random-phase correlation and a local short-range correction, evaluated once on HSE06's orbitals. That is for the whole cell of 84 sites at 500 eV, without the cores' correlation, at the one k-point (½, ½, 0).", "known_error": "It missed 5 measured barriers in oxides by 0.47 eV on average (at worst 1.16 too low). Other k-points moved its change by up to 0.05 eV in five hops in Si and Ge.", "barrier_eV": 0.98, "each_run_with_its_scf": ["27.3 minutes on 32 vCPUs, with 34 GiB", "26.2 minutes on 32 vCPUs, with 34 GiB"]}, {"method": "CCSD(T) embedded in RPA+", "program": "dft", "how": "The value in RPA+ on HSE06's orbitals, plus the change when coupled cluster with singles, doubles and perturbative triples replaces it for a region around the defect, in the same cell and at the same k-point. It keeps about 8 to 11 virtual natural orbitals for each occupied one, with an MP2 correction for more. The rest of the crystal stays in RPA+.", "known_error": "It missed 5 measured barriers in oxides by 0.46 eV on average (at worst 1.13 too low). A larger region or more virtual orbitals moved it by up to 0.03 eV in five simple closed-shell hops.", "why_null": "It wasn't run, since a region of whole shells, with all the nearest neighbours of the atoms that change, would have over about 48 occupied orbitals, the limit that was set for these machines' memory.", "barrier_eV": null}], "structures": {"about": "r²SCAN's places in the smaller cell, in Å, of the atoms near the change, at the minimum and then at the saddle, where like atoms are paired by nearness. The saddle needn't lie beside the minimum, so the arrows needn't show a single hop, and an atom's periodic image may be nearer to the guest than the place that is shown.", "unit_cell_ang": [[5.758, 0.0, 0.0], [0.0, 3.296, 0.0], [-2.003, 0.0, 8.598]], "supercell_ang": [[3.755, 0.0, 8.598], [-5.758, 9.887, 0.0], [-5.758, -9.887, 0.0]], "atoms": ["K 0.00 0.00 0.00 → -0.82 -1.09 -1.29", "Zn 1.15 2.13 1.40 → 0.71 0.41 0.20", "In 0.98 1.88 3.89 → 1.06 2.05 2.85", "O 1.26 2.14 -0.51 → 1.19 2.02 -0.57", "O 0.24 0.62 2.28 → 0.06 0.35 1.94", "O 1.39 -1.70 -0.72 → 1.26 -1.36 -0.30", "O 0.06 3.68 1.76 → 0.08 3.64 1.82", "O 3.08 1.98 1.65 → 2.99 2.03 1.64", "O 2.06 3.67 3.88 → 2.06 3.64 3.87", "O 2.21 0.21 4.07 → 2.12 0.39 3.69", "O 0.92 2.04 5.98 → 1.00 1.99 6.23", "O -1.11 2.08 4.12 → -0.84 2.01 4.00", "O -2.24 0.39 -0.58 → -2.19 0.31 -0.14", "O 0.33 0.31 -2.48 → 0.32 0.35 -2.69", "O -1.84 -2.94 -0.39 → -1.94 -2.91 -0.28", "O -2.79 -1.39 -2.39 → -2.74 -1.27 -2.74", "O 0.20 -2.98 -2.60 → 0.27 -2.89 -2.56", "Zn -1.67 0.24 -2.53 → -1.83 0.49 -3.04", "Ga -2.85 -1.34 -0.21 → -2.98 -1.34 0.13", "Zn 0.13 -3.02 -0.15 → 0.19 -3.06 0.07", "Zn 0.06 3.77 -0.32 → 0.11 3.62 -0.16", "Ga 1.23 -1.37 -2.68 → 1.26 -1.30 -2.95", "Ga 3.14 2.00 -0.39 → 3.06 2.05 -0.29", "Zn -1.74 -2.98 -2.79 → -1.78 -3.01 -2.93", "Zn 2.02 3.74 5.92 → 2.02 3.64 5.85", "Ga -0.99 2.03 6.08 → -0.86 2.03 5.94", "Ga 3.09 -1.36 -0.20 → 3.09 -1.33 -0.23", "In 1.08 5.29 2.80 → 1.07 5.28 2.85", "In 1.11 -1.29 2.97 → 1.06 -1.32 2.94", "O 2.98 -1.27 1.73 → 3.06 -1.30 1.70", "O 3.94 0.31 -0.46 → 3.93 0.36 -0.45", "In -1.82 3.68 2.84 → -1.81 3.67 2.88", "In 3.94 3.64 2.81 → 3.95 3.65 2.82"]}, "run_times": ["r²SCAN single point, in the DFT code, 2 runs (85 atoms): 10 to 11 s each on 16 vCPUs (AMD EPYC).", "HSE06 single point, in the DFT code, 2 runs (85 atoms): 40 to 45 s each on 16 vCPUs (AMD EPYC).", "RPA+ single point on r²SCAN's orbitals, in the DFT code, 2 runs (85 atoms): 1,203 to 1,212 s each on 32 vCPUs (AMD EPYC).", "RPA+ single point on HSE06's orbitals, in the DFT code, 2 runs (85 atoms): 1,573 to 1,638 s each on 32 vCPUs (AMD EPYC)."]}